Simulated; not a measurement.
{"formula": "CeOs2B2", "space_group": "Fddd", "property": "barrier to an atom's migration", "of": {"atom": "B", "mechanism": "vacancy", "path": "the easiest that leads in all three directions"}, "method": {"name": "r²SCAN in a supercell, on paths from nudged elastic bands in the learned potential PET-OMat", "program": "The DFT code, with UPET 0.3.1 and ASE 3.30 for the paths", "known_error": ""}, "notes": ["The barrier is the least energy, above the lowest form of one isolated vacancy, at which the hops that were found join into one network in three directions. The energy to make the vacancy, its binding to other defects, and zero-point motion are left out.", "The supercell has 60 atoms and repeats every 9.0 Å, with the crystal's lattice held. The vacancy is neutral, since the crystal is a metal.", "The potential's own figures and the size corrections come from structures that the learned potential PET-OMat relaxed and DFT didn't. The potential was trained on PBE.", "Each energy has its own size correction, for the strain between the defect and its periodic copies, which the potential finds in a cell of 240 atoms.", "The search follows a limited number of forms and hops, and can miss a lower path.", "Fixed settings of the search for hops, unless a run says otherwise: BFGS relaxes the defect's forms to 0.015 eV/Å or for 150 steps, whichever comes first. Each hop is first relaxed halfway along, in up to 5 of the roomiest ways past the atoms in between. Only hops that may bear on a barrier, and a few more, get a band, by one of those ways. Another way gets one only if its middle lies below that band's top, so a lower way can be missed. A band starts with 5 to 9 images between its ends, and has springs of 1 eV/Å² and the improved tangent. FIRE moves it to 0.3 eV/Å or for 25 steps, and then, with its top image climbing and looser limits for the others, to 0.04 eV/Å or for 80 steps. A band that passes a resting place is split there. A top image that hasn't settled is then moved on its own, by BFGS. A hop is given up if its ends relax to other places, if over 0.12 eV/Å is left on its top image, or if an atom jumps over 2.2 Å between images. In a larger cell BFGS relaxes each form and saddle to 0.01 eV/Å or for 110 steps, with a saddle kept from moving along its unstable mode, or along its band if none is found. It counts as lost there if its fastest atom's distance to one of its 4 nearest neighbours changes by over 0.3 Å. Any band still running 120 minutes into the search is stopped, and so is any relaxation at 180 minutes.", "Fixed settings of the denser bands in PET-OMat: up to 12 hops that still have no saddle, and may decide the easiest path or the barrier that was asked for, get such bands from two starts, and keep the lower. Those have 7 to 35 images between their ends, whatever number the run has set, and springs of 5 eV/Å². FIRE moves them whole for up to 250 steps, and only then do their top images climb, by BFGS. They are given up 220 minutes into the search, and in this potential the search's other two limits on time are 180 minutes longer than usual.", "Fixed settings of DFT's correction of a hop: it takes up to 10 quasi-Newton steps, which start from the potential's force constants and move no atom over 0.2 Å. They end once the next is predicted to change the energy by under 0.02 eV, or 0.06 after the last that is allowed, and that change is added. A saddle whose first forces reach 0.15 eV/Å (rms) is also tested by a step off it, if any step is left.", "The values leave out spin–orbit coupling.", "The remaining notes are on the crystal's structure and ground state.", "r²SCAN leaves the 4f electron of trivalent Ce at the Fermi level, which can make an insulator a metal. A partly filled 4f shell has several states in r²SCAN, and a calculation can end in one that is up to 0.1 eV per atom above the lowest.", "r²SCAN can give a metal moments that are too large, or that the real one lacks, and can choose the wrong order."], "caution": "The crystal's structure or ground state is in some doubt; see the notes after the results.", "values": {"barrier_in_all_three_directions_eV": 4.0, "hops_calculated_in_DFT": [{"between": "two B sites", "length_Å": 3.19, "direction": "along ⟨212⟩", "saddle_above_the_lowest_form_eV": 3.3}, {"between": "two B sites", "length_Å": 3.75, "direction": "along ⟨111⟩", "saddle_above_the_lowest_form_eV": 4.0}, {"between": "two B sites", "length_Å": 3.51, "direction": "in the ab plane", "saddle_above_the_lowest_form_eV": 4.07}, {"between": "two B sites", "length_Å": 3.32, "direction": "along b", "saddle_above_the_lowest_form_eV": 4.12}, {"between": "two B sites", "length_Å": 4.56, "saddle_above_the_lowest_form_eV": 4.21}], "neighbours_of_the_moving_atom": {"at_the_limiting_saddle": "2 Os at 1.99 to 2.12 Å, 1 more Os at 2.47 Å and 2 Ce at 2.47 to 2.65 Å", "nearest_other_atom_there": "B at 2.85 Å", "nearest_Os_there_had_they_not_moved": "1.72 to 2.40 Å", "nearest_Os_when_it_is_on_its_lattice_site": "4 at 2.08 to 2.16 Å"}, "size_correction_in_the_barrier_eV": -0.15, "by_the_learned_potential_alone": {"barrier_in_all_three_directions_eV": 3.33, "energies_along_the_limiting_hop_without_size_correction_eV": [0.01, 0.09, 0.5, 1.67, 2.8, 3.49, 2.64, 0.48, 0.01], "limiting_hop_bows_by_Å": 0.7}}, "structure": {"origin_choice": 2, "cell": {"a": 6.608, "b": 9.008, "c": 10.028}, "sites": [["Ce", "8a", 0.125, 0.125, 0.125], ["Os", "16g", 0.125, 0.125, 0.4872], ["B", "16f", 0.125, 0.4405, 0.125]], "relaxed_in": "r²SCAN", "starting_structure": "a calculated one from the Materials Project"}, "ground_state": {"method": "r²SCAN", "program": "dft", "energy_above_hull_meV_per_atom": 0, "magnetic_order": "ferromagnetic", "kind_of_order_is_decided_in_this_method": false}, "notes_on_the_results": {"notes": ["The supercell's net moment is 4.8 μB with the vacancy at rest, and 5.3 at the saddle. Each was started from one pattern of spins, and other states of the spins or orbitals, which weren't searched, could shift the barrier.", "On the potential's vacancy and saddle, r²SCAN found forces of 0.16 eV/Å (rms). Relaxing them in r²SCAN moved atoms by up to 0.11 Å. That took 1 step for the vacancy and 3 steps for the saddle.", "The easiest path, which crosses the crystal along ⟨101⟩, or along a like direction in a separate row, takes 3.30 eV, by a calculation that rests partly on structures which only the potential relaxed.", "The potential's own barrier is rough, as any over 3 eV is, since a potential learns few cells that are so squeezed. The cells of the vacancy and the saddle may have ended in different states of their partly filled f shells, which would shift the barrier. PET-OMat takes no spins as input, and learned mostly from parallel ones.", "In the supercell the potential has 3.15 eV for the saddle that limits its own easiest path, and on the same structures, with no atom moved, a second potential, MACE-MPA-0, has 3.08 eV.", "The remaining notes are on the crystal's structure and ground state.", "The magnetic order is undecided, since the lowest states are too close to rank with confidence."]}, "run_times": {"this_property": ["The learned potential PET-OMat, relaxations and nudged elastic bands for a vacancy's hops, then single points of the smaller cell in MACE-MPA-0 (59 atoms, at least 5 paths, minima and saddles relaxed again with 239 atoms): 25 min on 16 vCPUs (AMD EPYC).", "The learned potential PET-OMat, finite-difference Hessian to precondition DFT's steps, 6 runs (59 atoms): 27 to 43 s each on 4 vCPUs (AMD EPYC), summing to 3.7 min.", "r²SCAN single point, 30 runs (59 atoms, 72 k-points, spin-polarised): 5.9 to 25 min each on 16 vCPUs, summing to 4.2 h.", "Together these used 75 vCPU-hours."]}}